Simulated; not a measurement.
{"formula": "V4N3", "space_group": "I4/mmm", "property": "relaxed structure and formation energy", "method": {"name": "r²SCAN", "program": "dft", "known_error": "On magnetic metals in our tests, it missed measured formation enthalpies by 0.08 eV per atom and volumes by 2% on average. Its competing phases and elements may have used any of our builds. Put on one zero, their energies agreed within 0.13 meV per atom in nine of ten, but about one magnetic run in fifty ended in another state."}, "notes": ["A learned potential took the relaxation's first steps, and DFT finished it. No distortion of lower symmetry was looked for, except any that an order of spins or orbitals brings, so the crystal may be unstable against one.", "The hull is built from a list of measured and predicted phases of these elements, in the same method. Most of those were relaxed by a learned potential and then loosely by DFT, which in a few left the potential's cell as it was.", "In our tests the cohesive energies of 22 transition metals missed by 0.4 eV per atom on average, and a compound carries its elements' errors in proportion.", "The states at the Fermi level are averaged over about 0.1 eV.", "A label such as V1 counts that element's sites, in the structure's order.", "The formation energy is relative to bcc V and N₂ molecules.", "The relaxed crystal is itself among the listed phases, one from the Materials Project.", "r²SCAN can give a metal moments that are too large, or that the real one lacks, and can choose the wrong order."], "caution": "Some of these results are doubtful; see the notes after them.", "structure": {"cell": {"a": 4.077, "c": 7.975}, "sites": [["V", "4c", 0, 0.5, 0], ["V", "4e", 0, 0, 0.2549], ["N", "2a", 0, 0, 0], ["N", "4d", 0, 0.5, 0.25]], "relaxed_in": "r²SCAN", "before_relaxation": {"source": "a calculated one from the Materials Project", "space_group": "I4/mmm", "cell": {"a": 4.088, "c": 8.029}, "sites": [["V", "4c", 0, 0.5, 0], ["V", "4e", 0, 0, 0.2523], ["N", "2a", 0, 0, 0], ["N", "4d", 0, 0.5, 0.25]]}}, "values": {"formation_energy_eV_per_atom": -1.15, "energy_above_hull_meV_per_atom": 93, "cohesive_energy_eV_per_atom": 5.87, "band_gap_eV": 0.0, "states_at_fermi_level_per_eV_per_atom": 0.55, "unenhanced_sommerfeld_coefficient_mJ_per_K2_per_mol_of_atoms": 1.29, "density_g_per_cm3": 6.16, "volume_Å3_per_atom": 9.47, "magnetic_order": "antiferromagnetic", "kind_of_order_is_decided_in_this_method": true, "net_moment_μB_per_formula_unit": 0.0, "dimensions_of_bonding": 3, "is_polar": false, "nearest_neighbours_Å": {"V–N": 1.99}, "neighbours": {"V1": "4 N (2 at 1.99 and 2 at 2.04 Å) and 12 V (4 at 2.82 and 8 at 2.88 Å)", "V2": "5 N (1 at 2.03 and 4 at 2.04 Å) and 12 V (4 at 2.82 and 8 at 2.88 Å)", "N1": "6 V (2 at 2.03 and 4 at 2.04 Å)", "N2": "6 V (2 at 1.99 and 4 at 2.04 Å)"}, "lowest_mixture_of_other_formulas": [{"formula": "VN", "space_group": "P-6m2", "share_of_atoms": 0.571, "formation_energy_eV_per_atom": -1.355, "structure_is_from": "the Materials Project"}, {"formula": "V2N", "space_group": "P-31m", "share_of_atoms": 0.429, "formation_energy_eV_per_atom": -1.094, "structure_is_from": "the Materials Project"}], "energy_above_that_mixture_meV_per_atom": 93}, "notes_on_the_results": {"notes": ["Through its 4 N, V1 shares edges with 4 V, and corners with 12 V (V–N–V 89 to 180°). Through its 5 N, V2 shares edges with 8 V, and corners with 9 V (V–N–V 89 to 180°).", "Learned potentials relaxed some other structures of this formula and put them higher, and DFT didn't calculate them, so one may still be lower. The nearest is in space group R-3m, and is estimated to lie about 45 meV per atom higher."]}, "run_times": {"relaxation_and_ground_state": ["The learned potential PET-OMat, first guess at the structure, which DFT may not use (7 atoms): 10 s on 4 vCPUs (AMD EPYC).", "r²SCAN single point, 5 runs (spin-polarised): from 19 s (7 atoms, 800 k-points, light settings) to 2.5 min (14 atoms, 400 k-points, light settings) on 4 vCPUs, summing to 5.2 min.", "r²SCAN relaxation (7 atoms, 600 k-points, spin-polarised, 7 steps): 22 s on 4 vCPUs (Intel Xeon 6975P-C).", "r²SCAN relaxation (14 atoms, 864 k-points, spin-polarised, 5 steps): 18 s on 16 vCPUs (AMD EPYC 9R45).", "r²SCAN single point, 13 runs: from 7 s (7 atoms, 800 k-points, light settings) to 49 s (14 atoms, 864 k-points, spin-polarised) on 4 vCPUs, summing to 4.5 min.", "r²SCAN single point with band energies (14 atoms, 864 k-points, bands at 256 k-points, spin-polarised): 2.2 min on 4 vCPUs (Intel Xeon Platinum 8488C).", "Together these used 54 vCPU-minutes."]}}